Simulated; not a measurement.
{"formula": "Sr5MnFe4O10", "space_group": "Fmmm", "property": "magnetic ordering temperature, exchange couplings and magnons", "method": {"name": "r²SCAN linear response, with a classical Monte Carlo", "program": "The DFT code and UppASD 6.0.2"}, "notes": ["The spins are turned slightly, with all the electrons free to relax, and the energy is mapped on E = −Σ J e·e over pairs of unit vectors, so a positive J favours parallel spins.", "The response leaves out the U with which the crystal was relaxed.", "The Curie–Weiss temperature is much rougher than an ordering temperature, and can have the wrong sign where couplings compete.", "A coupling's neighbours are the number of such pairs that an atom of its first site has, on average.", "An element's sites are numbered as they come in the structure.", "The remaining notes are on the crystal's structure and ground state.", "In our tests on oxides, the gap in r²SCAN with a U missed measured ones by 0.5 eV on average, and was about as often too wide as too narrow.", "r²SCAN+U can choose the wrong magnetic order, or give one to a crystal that really has none."], "caution": "The crystal's structure or ground state is in some doubt; see the notes after the results.", "structure": {"cell": {"a": 6.904, "b": 8.031, "c": 39.998}, "sites": [["Sr", "8f", 0.25, 0.25, 0.25], ["Sr", "16j", 0.25, 0.25, 0.0498], ["Sr", "16j", 0.25, 0.25, 0.1499], ["Mn", "4a", 0, 0, 0], ["Mn", "4b", 0, 0, 0.5], ["Fe", "8i", 0, 0, 0.0999], ["Fe", "8i", 0, 0, 0.2], ["Fe", "8i", 0, 0, 0.3], ["Fe", "8i", 0, 0, 0.4], ["O", "8h", 0, 0.2383, 0], ["O", "8i", 0, 0, 0.0488], ["O", "8i", 0, 0, 0.1501], ["O", "8i", 0, 0, 0.25], ["O", "8i", 0, 0, 0.3502], ["O", "8i", 0, 0, 0.4492], ["O", "16m", 0, 0.2474, 0.1], ["O", "16m", 0, 0.2498, 0.3]], "relaxed_in": "r²SCAN+U (U = 1.7 eV on Mn and 2.5 eV on Fe)", "starting_structure": "a calculated one from the Materials Project"}, "values": {"curie_temperature_K": null, "mean_field_temperature_K": null, "curie_weiss_temperature_K": -337, "model_keeps_the_order": true, "magnon_bandwidth_meV": 82, "mean_spins_with_what_they_induce_μB": {"Mn1": 3.38, "Mn2": 4.62, "Fe1": 3.87, "Fe2": 3.86, "Fe3": 3.87, "Fe4": 3.88}, "chief_couplings": [{"pair": "Mn1–Mn2", "distance_Å": 3.45, "neighbours": 2, "spins": "parallel", "J_meV": 35.7}, {"pair": "Fe1–Fe4", "distance_Å": 3.45, "neighbours": 2, "spins": "opposed", "J_meV": -9.1}, {"pair": "Fe1–Fe4", "distance_Å": 4.02, "neighbours": 2, "spins": "opposed", "J_meV": -27.7}, {"pair": "Fe2–Fe3", "distance_Å": 3.45, "neighbours": 2, "spins": "opposed", "J_meV": -9.2}, {"pair": "Fe2–Fe3", "distance_Å": 4.01, "neighbours": 3, "spins": "opposed", "J_meV": -30.2}, {"pair": "Mn1–Fe1", "distance_Å": 4.0, "neighbours": 2, "spins": "parallel", "J_meV": -5.0}, {"pair": "Fe3–Fe4", "distance_Å": 4.0, "neighbours": 1, "spins": "opposed", "J_meV": -29.7}, {"pair": "Mn2–Fe4", "distance_Å": 4.0, "neighbours": 2, "spins": "opposed", "J_meV": -17.5}, {"pair": "Fe1–Fe2", "distance_Å": 4.0, "neighbours": 1, "spins": "opposed", "J_meV": -33.7}, {"pair": "Mn2–Mn2", "distance_Å": 6.9, "neighbours": 2, "spins": "parallel", "J_meV": -15.9}]}, "ground_state": {"method": "r²SCAN+U", "program": "dft", "energy_above_hull_meV_per_atom": 42, "magnetic_order": "ferrimagnetic"}, "notes_on_the_results": {"notes": ["In this calculation it is an insulator, with a gap of 0.11 eV. That is judged on a k-mesh, between whose points so narrow a gap may close. The moments on O1 (0.12 μB) and O2 (0.14 μB) count as induced, and not as spins. Induced moments are by Hirshfeld's partitioning.", "All of one atom's couplings add up to: Mn1 +68.4, Mn2 +74.5, Fe1 +113, Fe2 +157, Fe3 +152, Fe4 +129 meV. In such a sum each counts as positive where it favours this order. The model fades them out between 7 and 14 Å, and each sum is of the faded ones, though the chief couplings are given whole. In the model, parallel spins lie 105 meV per spin above this order, with the structure held.", "In the model this order is stable against every small turn, so no spiral, canting or other order lies lower.", "In a classical Monte Carlo (UppASD) it orders at 310 K, against 540 K in mean field. In two directions or three the order has next to no stiffness against a slow twist, since its couplings are weak there, or cancel. The Monte Carlo's figure then rests on what little holds the order together, and on the shape of the sample that was simulated, so it isn't given as a value. Whether and where the real crystal orders would also depend on quantum fluctuations and on the anisotropy, which is left out. In a ferrimagnet the Curie–Weiss temperature describes only the susceptibility far above the transition, and says little about the transition itself. But the spins that order there have next to no net moment, which lies on others that would order lower, so that is no Curie temperature.", "The magnons are from linear spin-wave theory without anisotropy, and the long waves' energy doesn't go as the square of their wavevector, so no stiffness is given for them.", "The response is on a k-mesh of 63 points, with a smearing of 0.05 eV. The DFT code warned that this smearing is too wide for a gap on that mesh, so the couplings may be far from those at 0 K. The DFT code warned that this mesh is coarse for partly filled bands, so the couplings may be far off.", "With the same couplings, quantum spins that all had one S would have mean-field and Curie–Weiss temperatures (S + 1)/S times as large as these classical ones. But the model's moments differ in size, and if the real spins do too, no such factor holds.", "For Cr, Mn, Fe and Ni, r²SCAN's couplings are usually too strong (judging by Alaei et al., arXiv:2504.15764). Classical spins order too low, which partly hides that in the temperature.", "The remaining notes are on the crystal's structure and ground state.", "The lowest calculated mixture of competing phases rests on the fitted energy of Fe, with which that metal's compounds are usually off by 0.1 eV for each of its atoms, and seldom by over 0.3. Alloys and other metal-rich compounds of Fe are left out in r²SCAN+U, and one of them might lower the mixture."]}, "run_times": {"this_property": ["r²SCAN single point (40 atoms, 25 k-points, spin-polarised, light settings): 44 s on 16 vCPUs (AMD EPYC).", "r²SCAN single point with exchange couplings (40 atoms, 63 k-points, spin-polarised): 4.9 min on 16 vCPUs (Intel Xeon).", "UppASD, classical Heisenberg Monte Carlo temperature scan with the model's ground state and spin waves (10 spins and 1,060 couplings per cell, supercells of some thousands of spins): 6.3 min on 2 vCPUs (AMD EPYC).", "Together these used 1.7 vCPU-hours."]}}